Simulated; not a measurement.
{"formula": "Ba2AuBi", "space_group": "Fm-3m", "property": "Bader charges", "method": {"name": "r²SCAN+rVV10, with Bader's analysis of the density", "program": "our DFT code", "known_error": "In our tests on over 100 crystals, our DFT code's and VASP's mean charges of an element differed by 0.01 e in the median, and by about 0.3 e at most, in perchlorates, where our DFT code's match a calculation with all the electrons."}, "notes": ["A Bader charge is not an oxidation state: in a salt it's usually smaller, and in an alloy it also counts how the atoms share the space.", "Our own script averages the atoms' charges, and gives any maximum of the density on a bond between two like atoms of a non-metal or metalloid to those atoms.", "The values leave out spin–orbit coupling.", "The remaining notes are on the crystal's structure and ground state.", "Without spin–orbit coupling, the gap in r²SCAN+rVV10 of a compound of Pb, Bi or Po can be far wider than the real one, as it is in PbTe and Bi₂Te₃.", "With spin–orbit coupling a gap in r²SCAN+rVV10 is usually too narrow, so it needn't be nearer the real one than the gap without."], "values": {"mean_charges_e": {"Ba": 1.28, "Au": -1.03, "Bi": -1.52}, "mean_basin_volumes_Å3": {"Ba": 28.5, "Au": 37.7, "Bi": 47.1}}, "structure": {"cell": {"a": 8.279}, "sites": [["Ba", "8c", 0.25, 0.25, 0.25], ["Au", "4a", 0, 0, 0], ["Bi", "4b", 0.5, 0.5, 0.5]], "relaxed_in": "r²SCAN+rVV10", "starting_structure": "a calculated one from the Materials Project"}, "ground_state": {"method": "r²SCAN+rVV10", "program": "our DFT code", "energy_above_hull_meV_per_atom": 24, "magnetic_order": "none"}, "run_times": {"this_property": ["Our DFT code, r²SCAN+rVV10 single point with Bader charges (4 atoms, 7×7×7 k-mesh): 8 s on 4 vCPUs (AMD EPYC)."]}}